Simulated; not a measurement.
{"formula": "SrAu2S4", "space_group": "I4_1/a", "property": "Mössbauer parameters", "of": {"nucleus": "197Au"}, "method": {"name": "r²SCAN", "program": "dft", "known_error": "Those of linear gold(I) were 11 to 38% too small, and those of square-planar gold(III) up to 1.9 mm/s off, most of all where the measured one is near zero."}, "notes": ["Spin–orbit coupling is left out, which can move the gradients at and beside Au. In our tests it moved some heavy elements' by next to nothing, and Bi's in Bi₂Se₃ by over half."], "values": {"sites": {"Au": {"isomer_shift_mm_per_s": null, "quadrupole_splitting_mm_per_s": 2.63, "Vzz_1e21_V_per_m2": 24.5, "asymmetry": 0.23, "Vzz_axis": "at right angles to c"}}}, "structure": {"origin_choice": 2, "cell": {"a": 7.261, "c": 12.067}, "sites": [["Sr", "4a", 0, 0.25, 0.125], ["Au", "8d", 0, 0, 0.5], ["S", "16f", 0.1467, 0.0317, 0.3251]], "relaxed_in": "r²SCAN", "starting_structure": "a guess, made by putting other elements into another crystal's structure, and relaxing or resizing it with learned potentials"}, "ground_state": {"method": "r²SCAN", "program": "dft", "energy_above_hull_meV_per_atom": 0, "magnetic_order": "none"}, "notes_on_the_results": {"notes": ["The parameters are for atoms at rest. Velocities are for the γ ray of 77.3 keV. The splitting has the sign of eQVzz, for the ground level's tabulated quadrupole moment Q of +547 mb (Stone, IAEA, INDC(NDS)-0833, 2021).", "At Au the isomer shift comes out as +2.06 mm/s.", "By Löwdin's projections in the DFT code, Au's d orbitals hold 9.36 electrons, and dxy + dx²−y² − (dxz + dyz)/2 − dz² is −0.44, with z along the axis of Vzz. These counts move charge from anions to cations, so they compare only between sites with like neighbours, and to about 0.03 electron. A positive imbalance makes Vzz more positive, but uneven p orbitals, which aren't counted, often outweigh it.", "The isomer shift is against a source in Pt, from the density at the nucleus by a straight line that is fitted to the measured shifts of 12 sites. It misses those by nearly a fifth of their range, so the shift isn't given as a value.", "The remaining notes are on the crystal's structure and ground state.", "At its size, the gap in r²SCAN is typically 20 to 40% too narrow, by our tests, and can be under half the real one."]}, "run_times": {"this_property": ["r²SCAN single point with electric field gradients (14 atoms, 5×5×5 k-mesh): 17 s on 4 vCPUs (Intel Xeon).", "r²SCAN single point (14 atoms, 5×5×5 k-mesh): 25 s on 4 vCPUs (AMD EPYC).", "Together these used 2.8 vCPU-minutes."]}}